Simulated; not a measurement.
{"formula": "Ba2NiWO6", "space_group": "Fm-3m", "property": "relaxed structure and ground state", "method": {"name": "LAK", "program": "VASP 6.6.1", "in_general": "The crystal is relaxed with density functional theory in VASP, a plane-wave PAW code, using LAK, a meta-GGA functional, with spin. DFT starts from a learned potential's guess (PET-MAD or PET-OMat) where that lies near the starting structure, and from the starting structure too where the guess goes far. A few collinear magnetic orders are tried wherever a moment survives, and the relaxation keeps the starting symmetry unless such an order lowers it. All this is at 0 K, for perfectly ordered crystals, without zero-point energy, spin–orbit coupling, a Hubbard U or long-range dispersion forces. VASP gives the energies, forces and stresses, and our own optimiser moves the atoms and the cell, with the stress corrected for the finite cutoff."}, "values": {"volume_Å3_per_atom": 13.58, "density_g_per_cm3": 7.5, "formation_energy_eV_per_atom": -2.69, "band_gap_eV": 3.37, "least_direct_gap_eV": 3.4, "magnetic_order": "antiferromagnetic", "net_spin_moment_μB_per_formula_unit": 0.0, "largest_atomic_spin_moment_μB": 1.72}, "structure": {"cell": {"a": 8.159}, "sites": [["Ba", "8c", 0.25, 0.25, 0.25], ["Ni", "4a", 0, 0, 0], ["W", "4b", 0.5, 0.5, 0.5], ["O", "24e", 0.2624, 0, 0]], "relaxed_in": "LAK", "starting_structure": "a measured one from the Crystallography Open Database", "before_relaxation": {"space_group": "Fm-3m", "cell": {"a": 8.064}, "sites": [["Ba", "8c", 0.25, 0.25, 0.25], ["Ni", "4a", 0, 0, 0], ["W", "4b", 0.5, 0.5, 0.5], ["O", "24e", 0.253, 0, 0]]}}, "measured": ["Measured at an unlisted temperature: a = 8.064 Å (Nomura and Kawakubo, Journal of the Physical Society of Japan 17, 1771, 1962; COD 1541639). The relaxed volume is 3.6% larger. In the measured cell, the relaxed fractional coordinates put every atom within 0.08 Å of its measured place. One Ni atom's 6 nearest O in the measured crystal lie at a mean of 2.04 Å, and in the relaxed one the same atoms lie at a mean of 2.14 Å. One W atom's 6 nearest O in the measured crystal lie at a mean of 1.99 Å, and in the relaxed one the same atoms lie at a mean of 1.94 Å. Either the calculation or the measurement may be at fault, since published coordinates are often much less sure than the cell."], "notes_on_the_results": {"notes": ["Relaxed Ba₂NiWO₆: space group Fm-3m, 10 atoms in the primitive cell, 13.58 Å³ per atom, 7.50 g/cm³", "Neighbours: Ba has 12 O at 2.89 Å [BaO₁₂ cuboctahedron]. Ni has 6 O at 2.14 Å [NiO₆ octahedron]. W has 6 O at 1.94 Å [WO₆ octahedron]. O has 1 W at 1.94 Å, 1 Ni at 2.14 Å (W–O–Ni 180°) and 4 Ba at 2.89 Å. The shortest Ba–Ni distance is 3.53 Å and Ba–W 3.53 Å.", "Formation energy: −2.690 eV per atom, from bcc Ba (space group Im-3m), ferromagnetic fcc Ni (space group Fm-3m), bcc W (space group Im-3m) and O₂ molecules.", "Magnetism: antiferromagnetic, with no net moment. Spins are opposed in half of the Ni–Ni pairs at 5.77 Å and in all at 8.16 Å. The spins form alternating (111) layers, 4.7 Å apart. The moments within atomic spheres, whose radii are about 0.4 of each atom's shortest bond and so grow with it, are Ni ±1.72, O ±0.03 μB.", "This is the lowest state found from four collinear starts. On the structure relaxed from parallel spins, rougher runs with fewer k-points give the states these energies in meV per Ni, by the share of Ni–Ni pairs that are opposed: this order (half at 5.77 Å), −19.0; parallel, 0; 2/3 at 5.77 Å, +5.1; no moments, +1919. With the full k-points, and relaxed only where that promised a gain, this state lies 17.3 meV per Ni below parallel spins. Relaxing this order promised next to no gain, so its structure is the one to which the parallel start relaxed. In the list, the state at +1919 is a metal.", "Band gap (LAK): 3.37 eV, indirect. The least direct gap is 3.40 eV. That is in the zone of the magnetic cell, which is twice as large as the crystal's primitive cell and folds its bands."]}, "run_times": {"this_calculation": ["VASP, LAK single point, 8 runs: from 2.6 min (10 atoms, 3×3×3 k-mesh, light settings) to 13 min (20 atoms, 32 k-points, spin-polarised, light settings) on 4 vCPUs (AMD EPYC), summing to 52 min.", "VASP, LAK single point, 2 runs (20 atoms, 108 k-points, spin-polarised): 8.0 to 11 min each on 16 vCPUs.", "The learned potential PET-OMat, finite-difference Hessian to precondition DFT's relaxation (10 atoms): 10 s on 4 vCPUs (Intel Xeon).", "VASP, LAK relaxation (10 atoms, 4×4×4 k-mesh, spin-polarised, 3 steps): 3.1 min on 16 vCPUs (AMD EPYC).", "VASP, LAK single point with band energies, 2 runs (20 atoms, 108 k-points, spin-polarised): 35 min (bands at 103 k-points) and 38 min (bands at 114 k-points) on 16 vCPUs (AMD EPYC).", "Together these used 29 vCPU-hours."]}}